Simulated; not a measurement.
{"material": "amorphous La₀.₅Si₀.₅O₁.₀₇N₀.₄₆ on GaN", "family": "amorphous insulators on GaN and silicon carbide", "design": {"channel": "GaN", "host": "La", "guest": "Si", "share": 0.5, "nitrogen": 0.3}, "what": "one periodic stack of amorphous La₀.₅Si₀.₅O₁.₀₇N₀.₄₆ and GaN(0001), with two interfaces", "formula": "Ga120La22H18N142O53Si22", "method": "Quenched from the melt with the learned potential PET-MAD, and partly relaxed in r²SCAN with the channel's inner planes held. The barriers use this stack's line-up, HSE06 edges for the channel, and dielectric-dependent PBE0 edges for the vibrating glass. The channel is two mirrored halves, whose backs are capped with hydrogen and face each other across a gap.", "check_against_measurements": {"summary": "Barriers for holes were compared with 18 photoemission values from three groups, mostly of simple oxides on GaN. A change of insulator within one group's values was 0.63 eV off, against 1.03 eV for predicting no change, but among the metal oxides alone it was hardly better than predicting no change. Barriers for electrons failed the same check (1.6 eV off, no better than no change), and oxynitrides, the interface's own dipole and the other properties are unchecked.", "properties": {"barrier for holes": {"bar": "missed, with an error in a change of 0.63 eV, where 0.5 was allowed and predicting no change gives 1.03", "least_change_taken_as_resolved": "0.65 eV"}}, "failed": {"barrier for electrons": "an error in a change of 1.63 eV, against a bar of 0.50 and 1.60 for predicting no change"}}, "known_limit": "Against 12 measured cases on GaN and SiC, ten of this method's conduction edges were within about 0.8 eV, as often high as low. MgO's was about 3 eV too low, and that of an oxide of Al and Ti 1.5 eV too high. So a change in the barrier for electrons between insulators was no better than predicting none.", "caveats": ["By our own rule, a cell is partly crystallised if its cations' strongest Bragg peak is over half a perfect crystal's. Glassy ones have 0.15 to 0.4 of it, and some lie between.", "The hybrid's gaps of these glasses can miss those of real films by about 2 eV either way. Silica's is 9.9 eV against a measured 8.9 (Afanas'ev and Stesmans, 2000), and MgO's barriers on GaN are 2.3 eV for holes and 0.1 for electrons, against a measured 1.2 and 2.8 (Supardan and colleagues, 2019)."], "against_photoemission": "This very pair wasn't compared. In the check's La₂O₃ on GaN, the barrier for holes is 0.97 eV below one group's measured value. In the check's SiO₂ on GaN, the barrier for holes is within 0.1 eV of the median of 2 series of measurements (whose values span 1.2 eV). Nitrogen moves the valence edge, and this design may miss by another amount.", "quench_ps": 13.8, "partly_crystallised": false, "strongest_bragg_peak_of_the_cations": 0.243, "barriers_ev": {"electrons": 1.781, "holes": 0.029}, "r2scan_gap_at_one_k_point_ev": 1.601, "largest_force_left_ev_angstrom": 0.124, "structure_from_learned_potential": {"lattice_angstrom": [[9.567, 5.524, 0.0], [-9.567, 5.524, 0.0], [0.0, 0.0, 47.334]], "sites_fractional": [["Ga", 0.0085, 0.5066, 0.5911], ["Ga", 0.1685, 0.8429, 0.593], ["Ga", 0.9973, 0.9993, 0.594], ["Ga", 0.1671, 0.336, 0.5937], ["Ga", 0.334, 0.6695, 0.593], ["Ga", 0.3343, 0.1707, 0.5942], ["Ga", 0.4997, 0.4996, 0.5912], ["Ga", 0.6605, 0.8261, 0.5904], ["Ga", 0.4935, 0.0009, 0.5935], ["Ga", 0.6638, 0.3359, 0.5891], ["Ga", 0.8391, 0.671, 0.5947], ["Ga", 0.8333, 0.1771, 0.5921], ["N", 0.1712, 0.6761, 0.5793], ["N", 0.3338, 0.0062, 0.5783], ["N", 0.1643, 0.1673, 0.5811], ["N", 0.333, 0.5015, 0.5785], ["N", 0.4986, 0.8366, 0.5792], ["N", 0.4965, 0.3341, 0.5775], ["N", 0.6713, 0.6653, 0.5789], ["N", 0.8294, 0.0025, 0.5814], ["N", 0.6622, 0.1663, 0.5792], ["N", 0.8382, 0.5042, 0.5801], ["N", 0.9981, 0.8355, 0.5789], ["N", 0.0018, 0.3366, 0.5784], ["Ga", 0.1681, 0.6689, 0.5379], ["Ga", 0.3334, 0.001, 0.5378], ["Ga", 0.1668, 0.1667, 0.5388], ["Ga", 0.333, 0.5, 0.5377], ["Ga", 0.499, 0.8338, 0.5378], ["Ga", 0.4982, 0.3328, 0.537], ["Ga", 0.6679, 0.6658, 0.5376], ["Ga", 0.8335, 0.0006, 0.5384], ["Ga", 0.6654, 0.1655, 0.5377], ["Ga", 0.8347, 0.5017, 0.5379], ["Ga", 0.9998, 0.8334, 0.538], ["Ga", 0.0008, 0.3337, 0.5375], ["N", 0.0, 0.5, 0.5244], ["N", 0.1667, 0.8333, 0.5244], ["N", 0.0, 0.0, 0.5244], ["N", 0.1667, 0.3333, 0.5244], ["N", 0.3333, 0.6667, 0.5244], ["N", 0.3333, 0.1667, 0.5244], ["N", 0.5, 0.5, 0.5244], ["N", 0.6667, 0.8333, 0.5244], ["N", 0.5, 0.0, 0.5244], ["N", 0.6667, 0.3333, 0.5244], ["N", 0.8333, 0.6667, 0.5244], ["N", 0.8333, 0.1667, 0.5244], ["Ga", 0.0, 0.5, 0.483], ["Ga", 0.1667, 0.8333, 0.483], ["Ga", 0.0, 0.0, 0.483], ["Ga", 0.1667, 0.3333, 0.483], ["Ga", 0.3333, 0.6667, 0.483], ["Ga", 0.3333, 0.1667, 0.483], ["Ga", 0.5, 0.5, 0.483], ["Ga", 0.6667, 0.8333, 0.483], ["Ga", 0.5, 0.0, 0.483], ["Ga", 0.6667, 0.3333, 0.483], ["Ga", 0.8333, 0.6667, 0.483], ["Ga", 0.8333, 0.1667, 0.483], ["N", 0.1667, 0.6667, 0.4695], ["N", 0.3333, 1.0, 0.4695], ["N", 0.1667, 0.1667, 0.4695], ["N", 0.3333, 0.5, 0.4695], ["N", 0.5, 0.8333, 0.4695], ["N", 0.5, 0.3333, 0.4695], ["N", 0.6667, 0.6667, 0.4695], ["N", 0.8333, 1.0, 0.4695], ["N", 0.6667, 0.1667, 0.4695], ["N", 0.8333, 0.5, 0.4695], ["N", 0.0, 0.8333, 0.4695], ["N", 1.0, 0.3333, 0.4695], ["Ga", 0.1667, 0.6667, 0.4281], ["Ga", 0.3333, 1.0, 0.4281], ["Ga", 0.1667, 0.1667, 0.4281], ["Ga", 0.3333, 0.5, 0.4281], ["Ga", 0.5, 0.8333, 0.4281], ["Ga", 0.5, 0.3333, 0.4281], ["Ga", 0.6667, 0.6667, 0.4281], ["Ga", 0.8333, 1.0, 0.4281], ["Ga", 0.6667, 0.1667, 0.4281], ["Ga", 0.8333, 0.5, 0.4281], ["Ga", 0.0, 0.8333, 0.4281], ["Ga", 1.0, 0.3333, 0.4281], ["N", 0.0, 0.5, 0.4146], ["N", 0.1667, 0.8333, 0.4146], ["N", 0.0, 0.0, 0.4146], ["N", 0.1667, 0.3333, 0.4146], ["N", 0.3333, 0.6667, 0.4146], ["N", 0.3333, 0.1667, 0.4146], ["N", 0.5, 0.5, 0.4146], ["N", 0.6667, 0.8333, 0.4146], ["N", 0.5, 0.0, 0.4146], ["N", 0.6667, 0.3333, 0.4146], ["N", 0.8333, 0.6667, 0.4146], ["N", 0.8333, 0.1667, 0.4146], ["Ga", 0.0, 0.5, 0.3733], ["Ga", 0.1667, 0.8333, 0.3733], ["Ga", 0.0, 0.0, 0.3733], ["Ga", 0.1667, 0.3333, 0.3733], ["Ga", 0.3333, 0.6667, 0.3733], ["Ga", 0.3333, 0.1667, 0.3733], ["Ga", 0.5, 0.5, 0.3733], ["Ga", 0.6667, 0.8333, 0.3733], ["Ga", 0.5, 0.0, 0.3733], ["Ga", 0.6667, 0.3333, 0.3733], ["Ga", 0.8333, 0.6667, 0.3733], ["Ga", 0.8333, 0.1667, 0.3733], ["N", 0.1667, 0.6667, 0.3598], ["N", 0.3333, 1.0, 0.3598], ["N", 0.1667, 0.1667, 0.3598], ["N", 0.3333, 0.5, 0.3598], ["N", 0.5, 0.8333, 0.3598], ["N", 0.5, 0.3333, 0.3598], ["N", 0.6667, 0.6667, 0.3598], ["N", 0.8333, 1.0, 0.3598], ["N", 0.6667, 0.1667, 0.3598], ["N", 0.8333, 0.5, 0.3598], ["N", 0.0, 0.8333, 0.3598], ["N", 1.0, 0.3333, 0.3598], ["H", 0.3333, 1.0, 0.3382], ["H", 0.1667, 0.1667, 0.3382], ["H", 0.3333, 0.5, 0.3382], ["H", 0.5, 0.8333, 0.3382], ["H", 0.6667, 0.6667, 0.3382], ["H", 0.6667, 0.1667, 0.3382], ["H", 0.8333, 0.5, 0.3382], ["H", 0.0, 0.8333, 0.3382], ["H", 1.0, 0.3333, 0.3382], ["Ga", 0.0021, 0.4985, 0.0042], ["Ga", 0.1683, 0.8296, 0.9995], ["Ga", 0.9984, 0.9963, 0.999], ["Ga", 0.1682, 0.3318, 0.0016], ["Ga", 0.3389, 0.6663, 0.0001], ["Ga", 0.3316, 0.1594, 0.9967], ["Ga", 0.5074, 0.4963, 0.0004], ["Ga", 0.6659, 0.8338, 0.9965], ["Ga", 0.5039, 0.0008, 0.0025], ["Ga", 0.6678, 0.3262, 0.0024], ["Ga", 0.8365, 0.6655, 0.9998], ["Ga", 0.8377, 0.163, 0.002], ["N", 0.1718, 0.6659, 0.014], ["N", 0.3333, 0.9963, 0.0133], ["N", 0.1668, 0.1639, 0.0124], ["N", 0.3396, 0.4982, 0.013], ["N", 0.5019, 0.8312, 0.0135], ["N", 0.4971, 0.3251, 0.0132], ["N", 0.6698, 0.6687, 0.012], ["N", 0.8324, 0.9903, 0.0139], ["N", 0.6713, 0.1654, 0.0156], ["N", 0.8341, 0.4977, 0.0144], ["N", 0.0014, 0.8308, 0.0134], ["N", 0.0031, 0.3329, 0.0149], ["Ga", 0.1685, 0.6681, 0.0553], ["Ga", 0.333, 0.9999, 0.0546], ["Ga", 0.1668, 0.1655, 0.0543], ["Ga", 0.3345, 0.5, 0.0548], ["Ga", 0.501, 0.8329, 0.0548], ["Ga", 0.4984, 0.3314, 0.0547], ["Ga", 0.6675, 0.6683, 0.0541], ["Ga", 0.833, 0.9974, 0.0547], ["Ga", 0.6675, 0.1667, 0.056], ["Ga", 0.833, 0.5001, 0.0557], ["Ga", 0.0002, 0.8333, 0.0546], ["Ga", 0.0001, 0.3326, 0.0559], ["N", 0.0, 0.5, 0.0684], ["N", 0.1667, 0.8333, 0.0684], ["N", 0.0, 0.0, 0.0684], ["N", 0.1667, 0.3333, 0.0684], ["N", 0.3333, 0.6667, 0.0684], ["N", 0.3333, 0.1667, 0.0684], ["N", 0.5, 0.5, 0.0684], ["N", 0.6667, 0.8333, 0.0684], ["N", 0.5, 0.0, 0.0684], ["N", 0.6667, 0.3333, 0.0684], ["N", 0.8333, 0.6667, 0.0684], ["N", 0.8333, 0.1667, 0.0684], ["Ga", 0.0, 0.5, 0.1097], ["Ga", 0.1667, 0.8333, 0.1097], ["Ga", 0.0, 0.0, 0.1097], ["Ga", 0.1667, 0.3333, 0.1097], ["Ga", 0.3333, 0.6667, 0.1097], ["Ga", 0.3333, 0.1667, 0.1097], ["Ga", 0.5, 0.5, 0.1097], ["Ga", 0.6667, 0.8333, 0.1097], ["Ga", 0.5, 0.0, 0.1097], ["Ga", 0.6667, 0.3333, 0.1097], ["Ga", 0.8333, 0.6667, 0.1097], ["Ga", 0.8333, 0.1667, 0.1097], ["N", 0.1667, 0.6667, 0.1233], ["N", 0.3333, 1.0, 0.1233], ["N", 0.1667, 0.1667, 0.1233], ["N", 0.3333, 0.5, 0.1233], ["N", 0.5, 0.8333, 0.1233], ["N", 0.5, 0.3333, 0.1233], ["N", 0.6667, 0.6667, 0.1233], ["N", 0.8333, 1.0, 0.1233], ["N", 0.6667, 0.1667, 0.1233], ["N", 0.8333, 0.5, 0.1233], ["N", 0.0, 0.8333, 0.1233], ["N", 1.0, 0.3333, 0.1233], ["Ga", 0.1667, 0.6667, 0.1646], ["Ga", 0.3333, 1.0, 0.1646], ["Ga", 0.1667, 0.1667, 0.1646], ["Ga", 0.3333, 0.5, 0.1646], ["Ga", 0.5, 0.8333, 0.1646], ["Ga", 0.5, 0.3333, 0.1646], ["Ga", 0.6667, 0.6667, 0.1646], ["Ga", 0.8333, 1.0, 0.1646], ["Ga", 0.6667, 0.1667, 0.1646], ["Ga", 0.8333, 0.5, 0.1646], ["Ga", 0.0, 0.8333, 0.1646], ["Ga", 1.0, 0.3333, 0.1646], ["N", 0.0, 0.5, 0.1781], ["N", 0.1667, 0.8333, 0.1781], ["N", 0.0, 0.0, 0.1781], ["N", 0.1667, 0.3333, 0.1781], ["N", 0.3333, 0.6667, 0.1781], ["N", 0.3333, 0.1667, 0.1781], ["N", 0.5, 0.5, 0.1781], ["N", 0.6667, 0.8333, 0.1781], ["N", 0.5, 0.0, 0.1781], ["N", 0.6667, 0.3333, 0.1781], ["N", 0.8333, 0.6667, 0.1781], ["N", 0.8333, 0.1667, 0.1781], ["Ga", 0.0, 0.5, 0.2195], ["Ga", 0.1667, 0.8333, 0.2195], ["Ga", 0.0, 0.0, 0.2195], ["Ga", 0.1667, 0.3333, 0.2195], ["Ga", 0.3333, 0.6667, 0.2195], ["Ga", 0.3333, 0.1667, 0.2195], ["Ga", 0.5, 0.5, 0.2195], ["Ga", 0.6667, 0.8333, 0.2195], ["Ga", 0.5, 0.0, 0.2195], ["Ga", 0.6667, 0.3333, 0.2195], ["Ga", 0.8333, 0.6667, 0.2195], ["Ga", 0.8333, 0.1667, 0.2195], ["N", 0.1667, 0.6667, 0.233], ["N", 0.3333, 1.0, 0.233], ["N", 0.1667, 0.1667, 0.233], ["N", 0.3333, 0.5, 0.233], ["N", 0.5, 0.8333, 0.233], ["N", 0.5, 0.3333, 0.233], ["N", 0.6667, 0.6667, 0.233], ["N", 0.8333, 1.0, 0.233], ["N", 0.6667, 0.1667, 0.233], ["N", 0.8333, 0.5, 0.233], ["N", 0.0, 0.8333, 0.233], ["N", 1.0, 0.3333, 0.233], ["H", 0.3333, 1.0, 0.2545], ["H", 0.1667, 0.1667, 0.2545], ["H", 0.3333, 0.5, 0.2545], ["H", 0.5, 0.8333, 0.2545], ["H", 0.6667, 0.6667, 0.2545], ["H", 0.6667, 0.1667, 0.2545], ["H", 0.8333, 0.5, 0.2545], ["H", 0.0, 0.8333, 0.2545], ["H", 1.0, 0.3333, 0.2545], ["La", 0.818, 0.4624, 0.8718], ["O", 0.6471, 0.5128, 0.8352], ["Si", 0.5207, 0.4605, 0.8099], ["Si", 0.9567, 0.2285, 0.7673], ["O", 0.0842, 0.2716, 0.7436], ["O", 0.6023, 0.0059, 0.6836], ["La", 0.9569, 0.9957, 0.7248], ["La", 0.3311, 0.0563, 0.8343], ["La", 0.6767, 0.1117, 0.7256], ["O", 0.2349, 0.6086, 0.76], ["O", 0.6604, 0.4444, 0.9155], ["O", 0.1657, 0.2086, 0.9067], ["O", 0.161, 0.514, 0.6779], ["N", 0.1713, 0.8934, 0.6314], ["Si", 0.0142, 0.8539, 0.6463], ["N", 0.8403, 0.6274, 0.9591], ["Si", 0.4916, 0.6175, 0.878], ["O", 0.1985, 0.8431, 0.8652], ["O", 0.8883, 0.6089, 0.7856], ["O", 0.5524, 0.4942, 0.9612], ["O", 0.4512, 0.9833, 0.6324], ["O", 0.0435, 0.5168, 0.6306], ["O", 0.8249, 0.2039, 0.631], ["O", 0.8674, 0.9872, 0.8949], ["O", 0.4754, 0.2943, 0.8057], ["O", 0.764, 0.0487, 0.8341], ["Si", 0.8013, 0.6934, 0.7836], ["N", 0.3758, 0.4732, 0.8099], ["La", 0.5147, 0.15, 0.9264], ["O", 0.1594, 0.7587, 0.7153], ["O", 0.6537, 0.3607, 0.6276], ["Si", 0.7504, 0.6836, 0.8435], ["O", 0.443, 0.85, 0.9172], ["Si", 0.6827, 0.1398, 0.8296], ["O", 0.4504, 0.8603, 0.7363], ["Si", 0.1742, 0.5074, 0.9499], ["La", 0.3753, 0.3803, 0.9229], ["O", 0.781, 0.8933, 0.6929], ["La", 0.416, 0.2206, 0.7113], ["O", 0.775, 0.308, 0.8354], ["Si", 0.1991, 0.0986, 0.8904], ["N", 0.8836, 0.8258, 0.7605], ["O", 0.5546, 0.0719, 0.8527], ["La", 0.7577, 0.9937, 0.6536], ["N", 0.8404, 0.1401, 0.9639], ["La", 0.6417, 0.9409, 0.8793], ["N", 0.3325, 0.6463, 0.9588], ["N", 0.32, 0.9929, 0.6814], ["O", 0.0368, 0.2355, 0.7974], ["La", 0.7279, 0.6695, 0.6825], ["N", 0.6357, 0.8511, 0.955], ["O", 0.1539, 0.3535, 0.6324], ["La", 0.2548, 0.2631, 0.7781], ["La", 0.8601, 0.7985, 0.9085], ["La", 0.2274, 0.7046, 0.8959], ["N", 0.6258, 0.5496, 0.78], ["La", 0.8334, 0.3779, 0.657], ["O", 0.1431, 0.7736, 0.8146], ["Si", 0.1752, 0.5007, 0.644], ["O", 0.6697, 0.3363, 0.9628], ["O", 0.1281, 0.96, 0.9131], ["N", 0.3107, 0.1254, 0.9568], ["O", 0.5804, 0.2398, 0.7415], ["N", 0.185, 0.0132, 0.7293], ["La", 0.9617, 0.1974, 0.9227], ["La", 0.1083, 0.828, 0.7662], ["La", 0.6787, 0.9006, 0.7881], ["O", 0.6308, 0.1141, 0.7972], ["O", 0.4064, 0.3954, 0.7421], ["Si", 0.0023, 0.6576, 0.9481], ["O", 0.1589, 0.3625, 0.9624], ["Si", 0.4773, 0.7519, 0.9383], ["O", 0.5453, 0.0308, 0.9643], ["O", 0.4328, 0.7817, 0.7908], ["N", 0.1364, 0.8181, 0.9587], ["Si", 0.5459, 0.5453, 0.7479], ["O", 0.0589, 0.5773, 0.8549], ["N", 0.1491, 0.0657, 0.8571], ["O", 0.4021, 0.6847, 0.8634], ["O", 0.0413, 0.5337, 0.962], ["O", 0.8815, 0.6967, 0.6347], ["N", 0.8241, 0.0714, 0.7577], ["Si", 0.165, 0.9018, 0.7011], ["O", 0.5044, 0.6694, 0.75], ["Si", 0.3975, 0.7293, 0.7575], ["N", 0.6666, 0.7138, 0.8706], ["Si", 0.331, 0.0186, 0.6454], ["O", 0.8583, 0.3112, 0.7005], ["La", 0.7134, 0.3591, 0.782], ["O", 0.0153, 0.985, 0.9592], ["N", 0.7866, 0.7792, 0.814], ["Si", 0.5125, 0.35, 0.643], ["Si", 0.069, 0.7286, 0.8453], ["O", 0.1441, 0.4743, 0.9167], ["N", 0.0128, 0.8512, 0.6823], ["O", 0.9892, 0.6355, 0.9141], ["O", 0.9142, 0.3506, 0.7643], ["La", 0.0701, 0.4719, 0.723], ["La", 0.9852, 0.0299, 0.8264], ["O", 0.3692, 0.1663, 0.8926], ["Si", 0.1562, 0.9809, 0.9482], ["N", 0.3348, 0.6389, 0.6333], ["La", 0.3867, 0.8081, 0.6851], ["N", 0.3731, 0.1874, 0.6348], ["O", 0.4906, 0.6478, 0.9139], ["O", 0.416, 0.4523, 0.8778], ["O", 0.5064, 0.6636, 0.6765], ["N", 0.9044, 0.6984, 0.8568], ["O", 0.5681, 0.3739, 0.6757], ["N", 0.5008, 0.4939, 0.6322], ["N", 0.697, 0.0985, 0.916], ["O", 0.6193, 0.778, 0.6293], ["La", 0.2598, 0.5875, 0.8166], ["O", 0.6591, 0.5724, 0.7242], ["Si", 0.4822, 0.6321, 0.6429], ["Si", 0.6842, 0.0308, 0.9496], ["Si", 0.6861, 0.4798, 0.9493], ["O", 0.964, 0.9641, 0.6333], ["O", 0.1722, 0.0401, 0.7979]]}, "structure_after_r2scan": {"lattice_angstrom": [[9.567, 5.524, 0.0], [-9.567, 5.524, 0.0], [0.0, 0.0, 47.334]], "sites_fractional": [["Ga", 0.0061, 0.5054, 0.5912], ["Ga", 0.1653, 0.8422, 0.5927], ["Ga", 0.9947, 0.9981, 0.594], ["Ga", 0.1654, 0.3354, 0.5936], ["Ga", 0.332, 0.6687, 0.5931], ["Ga", 0.3327, 0.1701, 0.594], ["Ga", 0.4978, 0.499, 0.5915], ["Ga", 0.659, 0.8258, 0.5906], ["Ga", 0.49, 0.9994, 0.5933], ["Ga", 0.6618, 0.3351, 0.5895], ["Ga", 0.8363, 0.6695, 0.5945], ["Ga", 0.831, 0.1766, 0.5925], ["N", 0.1693, 0.6751, 0.5793], ["N", 0.3311, 0.0055, 0.5779], ["N", 0.1623, 0.1664, 0.581], ["N", 0.3315, 0.5011, 0.5785], ["N", 0.4967, 0.8356, 0.5792], ["N", 0.4953, 0.3341, 0.5774], ["N", 0.6691, 0.6648, 0.5788], ["N", 0.8273, 0.0022, 0.5811], ["N", 0.6597, 0.1656, 0.5792], ["N", 0.8362, 0.503, 0.5798], ["N", 0.9952, 0.8345, 0.5785], ["N", 0.9999, 0.3357, 0.5784], ["Ga", 0.1679, 0.6687, 0.538], ["Ga", 0.3332, 0.001, 0.5377], ["Ga", 0.1665, 0.1667, 0.5389], ["Ga", 0.3328, 0.4999, 0.5379], ["Ga", 0.4987, 0.8337, 0.5379], ["Ga", 0.4982, 0.3329, 0.5371], ["Ga", 0.6677, 0.6658, 0.5378], ["Ga", 0.8332, 0.0006, 0.5386], ["Ga", 0.6651, 0.1655, 0.5379], ["Ga", 0.8345, 0.5016, 0.5381], ["Ga", 0.9994, 0.8334, 0.538], ["Ga", 0.0005, 0.3336, 0.5377], ["N", 0.0, 0.5, 0.5244], ["N", 0.1667, 0.8333, 0.5244], ["N", 0.0, 0.0, 0.5244], ["N", 0.1667, 0.3333, 0.5244], ["N", 0.3333, 0.6667, 0.5244], ["N", 0.3333, 0.1667, 0.5244], ["N", 0.5, 0.5, 0.5244], ["N", 0.6667, 0.8333, 0.5244], ["N", 0.5, 0.0, 0.5244], ["N", 0.6667, 0.3333, 0.5244], ["N", 0.8333, 0.6667, 0.5244], ["N", 0.8333, 0.1667, 0.5244], ["Ga", 0.0, 0.5, 0.483], ["Ga", 0.1667, 0.8333, 0.483], ["Ga", 0.0, 0.0, 0.483], ["Ga", 0.1667, 0.3333, 0.483], ["Ga", 0.3333, 0.6667, 0.483], ["Ga", 0.3333, 0.1667, 0.483], ["Ga", 0.5, 0.5, 0.483], ["Ga", 0.6667, 0.8333, 0.483], ["Ga", 0.5, 0.0, 0.483], ["Ga", 0.6667, 0.3333, 0.483], ["Ga", 0.8333, 0.6667, 0.483], ["Ga", 0.8333, 0.1667, 0.483], ["N", 0.1667, 0.6667, 0.4695], ["N", 0.3333, 1.0, 0.4695], ["N", 0.1667, 0.1667, 0.4695], ["N", 0.3333, 0.5, 0.4695], ["N", 0.5, 0.8333, 0.4695], ["N", 0.5, 0.3333, 0.4695], ["N", 0.6667, 0.6667, 0.4695], ["N", 0.8333, 1.0, 0.4695], ["N", 0.6667, 0.1667, 0.4695], ["N", 0.8333, 0.5, 0.4695], ["N", 0.0, 0.8333, 0.4695], ["N", 1.0, 0.3333, 0.4695], ["Ga", 0.1667, 0.6667, 0.4281], ["Ga", 0.3333, 1.0, 0.4281], ["Ga", 0.1667, 0.1667, 0.4281], ["Ga", 0.3333, 0.5, 0.4281], ["Ga", 0.5, 0.8333, 0.4281], ["Ga", 0.5, 0.3333, 0.4281], ["Ga", 0.6667, 0.6667, 0.4281], ["Ga", 0.8333, 1.0, 0.4281], ["Ga", 0.6667, 0.1667, 0.4281], ["Ga", 0.8333, 0.5, 0.4281], ["Ga", 0.0, 0.8333, 0.4281], ["Ga", 1.0, 0.3333, 0.4281], ["N", 0.0, 0.5, 0.4146], ["N", 0.1667, 0.8333, 0.4146], ["N", 0.0, 0.0, 0.4146], ["N", 0.1667, 0.3333, 0.4146], ["N", 0.3333, 0.6667, 0.4146], ["N", 0.3333, 0.1667, 0.4146], ["N", 0.5, 0.5, 0.4146], ["N", 0.6667, 0.8333, 0.4146], ["N", 0.5, 0.0, 0.4146], ["N", 0.6667, 0.3333, 0.4146], ["N", 0.8333, 0.6667, 0.4146], ["N", 0.8333, 0.1667, 0.4146], ["Ga", 0.0, 0.5, 0.3733], ["Ga", 0.1667, 0.8333, 0.3733], ["Ga", 0.0, 0.0, 0.3733], ["Ga", 0.1667, 0.3333, 0.3733], ["Ga", 0.3333, 0.6667, 0.3733], ["Ga", 0.3333, 0.1667, 0.3733], ["Ga", 0.5, 0.5, 0.3733], ["Ga", 0.6667, 0.8333, 0.3733], ["Ga", 0.5, 0.0, 0.3733], ["Ga", 0.6667, 0.3333, 0.3733], ["Ga", 0.8333, 0.6667, 0.3733], ["Ga", 0.8333, 0.1667, 0.3733], ["N", 0.1667, 0.6667, 0.3598], ["N", 0.3333, 1.0, 0.3598], ["N", 0.1667, 0.1667, 0.3598], ["N", 0.3333, 0.5, 0.3598], ["N", 0.5, 0.8333, 0.3598], ["N", 0.5, 0.3333, 0.3598], ["N", 0.6667, 0.6667, 0.3598], ["N", 0.8333, 1.0, 0.3598], ["N", 0.6667, 0.1667, 0.3598], ["N", 0.8333, 0.5, 0.3598], ["N", 0.0, 0.8333, 0.3598], ["N", 1.0, 0.3333, 0.3598], ["H", 0.3333, 1.0, 0.3382], ["H", 0.1667, 0.1667, 0.3382], ["H", 0.3333, 0.5, 0.3382], ["H", 0.5, 0.8333, 0.3382], ["H", 0.6667, 0.6667, 0.3382], ["H", 0.6667, 0.1667, 0.3382], ["H", 0.8333, 0.5, 0.3382], ["H", 0.0, 0.8333, 0.3382], ["H", 1.0, 0.3333, 0.3382], ["Ga", 0.0023, 0.4989, 0.0039], ["Ga", 0.1686, 0.8301, 0.9992], ["Ga", 0.9984, 0.997, 0.9986], ["Ga", 0.1687, 0.3324, 0.0017], ["Ga", 0.3394, 0.6675, 0.0], ["Ga", 0.3324, 0.1599, 0.9963], ["Ga", 0.5077, 0.4968, 0.0], ["Ga", 0.6664, 0.8345, 0.9966], ["Ga", 0.5046, 0.0019, 0.0025], ["Ga", 0.6682, 0.3268, 0.0021], ["Ga", 0.837, 0.6663, 0.9994], ["Ga", 0.8386, 0.164, 0.0021], ["N", 0.1717, 0.6664, 0.014], ["N", 0.3338, 0.9965, 0.0132], ["N", 0.1671, 0.1644, 0.0124], ["N", 0.3407, 0.4993, 0.0131], ["N", 0.5024, 0.8321, 0.0137], ["N", 0.4979, 0.3261, 0.0131], ["N", 0.6702, 0.6688, 0.012], ["N", 0.833, 0.9904, 0.0141], ["N", 0.672, 0.1666, 0.0158], ["N", 0.8348, 0.4984, 0.0143], ["N", 0.0018, 0.8314, 0.0134], ["N", 0.0041, 0.3344, 0.015], ["Ga", 0.1684, 0.6682, 0.0552], ["Ga", 0.3329, 0.9999, 0.0545], ["Ga", 0.1667, 0.1655, 0.0541], ["Ga", 0.3348, 0.5002, 0.0547], ["Ga", 0.501, 0.8331, 0.0548], ["Ga", 0.4984, 0.3315, 0.0545], ["Ga", 0.6676, 0.6683, 0.054], ["Ga", 0.8331, 0.9973, 0.0547], ["Ga", 0.6675, 0.167, 0.056], ["Ga", 0.833, 0.5002, 0.0554], ["Ga", 0.0, 0.8334, 0.0544], ["Ga", 0.0002, 0.333, 0.0559], ["N", 0.0, 0.5, 0.0684], ["N", 0.1667, 0.8333, 0.0684], ["N", 0.0, 0.0, 0.0684], ["N", 0.1667, 0.3333, 0.0684], ["N", 0.3333, 0.6667, 0.0684], ["N", 0.3333, 0.1667, 0.0684], ["N", 0.5, 0.5, 0.0684], ["N", 0.6667, 0.8333, 0.0684], ["N", 0.5, 0.0, 0.0684], ["N", 0.6667, 0.3333, 0.0684], ["N", 0.8333, 0.6667, 0.0684], ["N", 0.8333, 0.1667, 0.0684], ["Ga", 0.0, 0.5, 0.1097], ["Ga", 0.1667, 0.8333, 0.1097], ["Ga", 0.0, 0.0, 0.1097], ["Ga", 0.1667, 0.3333, 0.1097], ["Ga", 0.3333, 0.6667, 0.1097], ["Ga", 0.3333, 0.1667, 0.1097], ["Ga", 0.5, 0.5, 0.1097], ["Ga", 0.6667, 0.8333, 0.1097], ["Ga", 0.5, 0.0, 0.1097], ["Ga", 0.6667, 0.3333, 0.1097], ["Ga", 0.8333, 0.6667, 0.1097], ["Ga", 0.8333, 0.1667, 0.1097], ["N", 0.1667, 0.6667, 0.1233], ["N", 0.3333, 1.0, 0.1233], ["N", 0.1667, 0.1667, 0.1233], ["N", 0.3333, 0.5, 0.1233], ["N", 0.5, 0.8333, 0.1233], ["N", 0.5, 0.3333, 0.1233], ["N", 0.6667, 0.6667, 0.1233], ["N", 0.8333, 1.0, 0.1233], ["N", 0.6667, 0.1667, 0.1233], ["N", 0.8333, 0.5, 0.1233], ["N", 0.0, 0.8333, 0.1233], ["N", 1.0, 0.3333, 0.1233], ["Ga", 0.1667, 0.6667, 0.1646], ["Ga", 0.3333, 1.0, 0.1646], ["Ga", 0.1667, 0.1667, 0.1646], ["Ga", 0.3333, 0.5, 0.1646], ["Ga", 0.5, 0.8333, 0.1646], ["Ga", 0.5, 0.3333, 0.1646], ["Ga", 0.6667, 0.6667, 0.1646], ["Ga", 0.8333, 1.0, 0.1646], ["Ga", 0.6667, 0.1667, 0.1646], ["Ga", 0.8333, 0.5, 0.1646], ["Ga", 0.0, 0.8333, 0.1646], ["Ga", 1.0, 0.3333, 0.1646], ["N", 0.0, 0.5, 0.1781], ["N", 0.1667, 0.8333, 0.1781], ["N", 0.0, 0.0, 0.1781], ["N", 0.1667, 0.3333, 0.1781], ["N", 0.3333, 0.6667, 0.1781], ["N", 0.3333, 0.1667, 0.1781], ["N", 0.5, 0.5, 0.1781], ["N", 0.6667, 0.8333, 0.1781], ["N", 0.5, 0.0, 0.1781], ["N", 0.6667, 0.3333, 0.1781], ["N", 0.8333, 0.6667, 0.1781], ["N", 0.8333, 0.1667, 0.1781], ["Ga", 0.0, 0.5, 0.2195], ["Ga", 0.1667, 0.8333, 0.2195], ["Ga", 0.0, 0.0, 0.2195], ["Ga", 0.1667, 0.3333, 0.2195], ["Ga", 0.3333, 0.6667, 0.2195], ["Ga", 0.3333, 0.1667, 0.2195], ["Ga", 0.5, 0.5, 0.2195], ["Ga", 0.6667, 0.8333, 0.2195], ["Ga", 0.5, 0.0, 0.2195], ["Ga", 0.6667, 0.3333, 0.2195], ["Ga", 0.8333, 0.6667, 0.2195], ["Ga", 0.8333, 0.1667, 0.2195], ["N", 0.1667, 0.6667, 0.233], ["N", 0.3333, 1.0, 0.233], ["N", 0.1667, 0.1667, 0.233], ["N", 0.3333, 0.5, 0.233], ["N", 0.5, 0.8333, 0.233], ["N", 0.5, 0.3333, 0.233], ["N", 0.6667, 0.6667, 0.233], ["N", 0.8333, 1.0, 0.233], ["N", 0.6667, 0.1667, 0.233], ["N", 0.8333, 0.5, 0.233], ["N", 0.0, 0.8333, 0.233], ["N", 1.0, 0.3333, 0.233], ["H", 0.3333, 1.0, 0.2545], ["H", 0.1667, 0.1667, 0.2545], ["H", 0.3333, 0.5, 0.2545], ["H", 0.5, 0.8333, 0.2545], ["H", 0.6667, 0.6667, 0.2545], ["H", 0.6667, 0.1667, 0.2545], ["H", 0.8333, 0.5, 0.2545], ["H", 0.0, 0.8333, 0.2545], ["H", 1.0, 0.3333, 0.2545], ["La", 0.8169, 0.4648, 0.871], ["O", 0.6525, 0.5194, 0.8363], ["Si", 0.5263, 0.4665, 0.811], ["Si", 0.9542, 0.2273, 0.7682], ["O", 0.079, 0.2671, 0.7438], ["O", 0.5892, 0.0016, 0.6826], ["La", 0.9572, 0.9961, 0.7271], ["La", 0.3354, 0.0582, 0.8334], ["La", 0.6724, 0.0966, 0.7252], ["O", 0.2367, 0.5974, 0.7589], ["O", 0.6608, 0.4458, 0.9153], ["O", 0.1657, 0.2097, 0.9056], ["O", 0.1574, 0.5111, 0.6777], ["N", 0.165, 0.8932, 0.6307], ["Si", 0.0078, 0.8512, 0.646], ["N", 0.8409, 0.6267, 0.959], ["Si", 0.4964, 0.6235, 0.8781], ["O", 0.2047, 0.8462, 0.8666], ["O", 0.8908, 0.6069, 0.7881], ["O", 0.5526, 0.4947, 0.961], ["O", 0.4428, 0.9784, 0.6316], ["O", 0.0405, 0.5142, 0.6304], ["O", 0.8205, 0.2036, 0.631], ["O", 0.8716, 0.991, 0.8956], ["O", 0.4783, 0.2998, 0.807], ["O", 0.763, 0.0528, 0.835], ["Si", 0.8081, 0.6949, 0.7849], ["N", 0.3828, 0.4823, 0.8108], ["La", 0.5156, 0.1476, 0.9256], ["O", 0.1533, 0.7535, 0.714], ["O", 0.6515, 0.3623, 0.6278], ["Si", 0.7557, 0.6909, 0.8442], ["O", 0.4453, 0.8548, 0.918], ["Si", 0.6807, 0.1433, 0.8311], ["O", 0.4434, 0.8499, 0.7349], ["Si", 0.1768, 0.5085, 0.95], ["La", 0.377, 0.3807, 0.9215], ["O", 0.778, 0.9046, 0.6951], ["La", 0.4108, 0.2129, 0.712], ["O", 0.7786, 0.3123, 0.835], ["Si", 0.2004, 0.0995, 0.8896], ["N", 0.8973, 0.8243, 0.7613], ["O", 0.5598, 0.0829, 0.8558], ["La", 0.7514, 0.994, 0.6547], ["N", 0.8437, 0.1402, 0.9644], ["La", 0.6464, 0.9447, 0.88], ["N", 0.3332, 0.6488, 0.959], ["N", 0.3105, 0.9886, 0.6806], ["O", 0.0399, 0.2445, 0.798], ["La", 0.7268, 0.6752, 0.6835], ["N", 0.6352, 0.8526, 0.9557], ["O", 0.154, 0.3527, 0.6322], ["La", 0.259, 0.2745, 0.779], ["La", 0.8666, 0.8012, 0.9079], ["La", 0.232, 0.7046, 0.8958], ["N", 0.6317, 0.5506, 0.7808], ["La", 0.8301, 0.3795, 0.6578], ["O", 0.1475, 0.7906, 0.8158], ["Si", 0.1721, 0.4986, 0.6439], ["O", 0.6692, 0.3363, 0.9627], ["O", 0.1315, 0.9631, 0.9129], ["N", 0.3119, 0.1266, 0.9567], ["O", 0.5781, 0.2276, 0.7414], ["N", 0.1824, 0.0092, 0.7287], ["La", 0.9642, 0.2004, 0.9231], ["La", 0.1157, 0.8314, 0.7663], ["La", 0.6705, 0.901, 0.7908], ["O", 0.6142, 0.1096, 0.7999], ["O", 0.4143, 0.3983, 0.7425], ["Si", 0.0032, 0.6578, 0.9479], ["O", 0.1606, 0.3643, 0.9628], ["Si", 0.4783, 0.7544, 0.9386], ["O", 0.5487, 0.0344, 0.9647], ["O", 0.4242, 0.7825, 0.79], ["N", 0.1366, 0.8183, 0.9585], ["Si", 0.5536, 0.5479, 0.7489], ["O", 0.0611, 0.5833, 0.8544], ["N", 0.1512, 0.0643, 0.8563], ["O", 0.4093, 0.6927, 0.8634], ["O", 0.0428, 0.5341, 0.962], ["O", 0.8765, 0.6941, 0.6341], ["N", 0.8214, 0.0667, 0.7604], ["Si", 0.1569, 0.897, 0.7005], ["O", 0.5124, 0.6726, 0.7514], ["Si", 0.3971, 0.7238, 0.7572], ["N", 0.6712, 0.7198, 0.8714], ["Si", 0.325, 0.0168, 0.6449], ["O", 0.854, 0.3013, 0.6996], ["La", 0.71, 0.3566, 0.7819], ["O", 0.0165, 0.9854, 0.9591], ["N", 0.7887, 0.7836, 0.8143], ["Si", 0.509, 0.3492, 0.6433], ["Si", 0.0731, 0.7371, 0.8464], ["O", 0.1488, 0.4744, 0.9168], ["N", 0.0042, 0.8458, 0.6818], ["O", 0.9919, 0.6343, 0.9141], ["O", 0.9091, 0.3469, 0.7639], ["La", 0.0644, 0.466, 0.7231], ["La", 0.9894, 0.0308, 0.8251], ["O", 0.3706, 0.1704, 0.8926], ["Si", 0.1578, 0.9822, 0.948], ["N", 0.3316, 0.6371, 0.6332], ["La", 0.3735, 0.8013, 0.6844], ["N", 0.371, 0.1867, 0.6342], ["O", 0.4894, 0.6506, 0.914], ["O", 0.4193, 0.4582, 0.8773], ["O", 0.504, 0.664, 0.6765], ["N", 0.9101, 0.7088, 0.8578], ["O", 0.5615, 0.3698, 0.676], ["N", 0.4979, 0.4932, 0.6321], ["N", 0.7017, 0.103, 0.9169], ["O", 0.616, 0.7776, 0.6293], ["La", 0.2578, 0.5864, 0.8167], ["O", 0.6679, 0.5786, 0.7251], ["Si", 0.4796, 0.6316, 0.6431], ["Si", 0.687, 0.033, 0.9503], ["Si", 0.6863, 0.48, 0.949], ["O", 0.9564, 0.9606, 0.6328], ["O", 0.1821, 0.052, 0.7969]]}, "definitions": "The barrier for holes is the channel's valence edge less the insulator's, and that for electrons is the insulator's conduction edge less the channel's. By our own rule, the glass's valence edge passes over one filled level for every 20 anions, which in oxides usually puts it 0.2 to 0.7 eV under the highest, and with nitrogen can put it further. Its conduction edge passes over up to as many empty levels that are spread over fewer than ten atoms.", "run_times": ["r²SCAN and HSE06 on the channel's crystal (4 atoms): 11 s on 16 vCPUs (Intel Xeon).", "melt, quench and vibrations of the glass with PET-MAD, 6 runs (106 atoms): 1,313 to 2,566 s each on 4 vCPUs (AMD EPYC, Intel Xeon).", "r²SCAN relaxation of the glass in the DFT code, 6 runs (106 atoms): 269 to 445 s each on 16 vCPUs (AMD EPYC, Intel Xeon).", "levels of the glass in the DFT code, once with HSE06 and twice with dielectric-dependent PBE0, 6 runs (106 atoms): 243 to 500 s each on 16 vCPUs (AMD EPYC, Intel Xeon).", "melt and quench of the insulator on the channel with PET-MAD, 10 runs (287 atoms): 1,179 to 2,441 s each on 16 vCPUs (AMD EPYC).", "r²SCAN relaxation of the stack in the DFT code, 10 runs (377 atoms): 474 to 2,913 s each on 16 vCPUs (AMD EPYC, Intel Xeon)."]}